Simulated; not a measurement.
{"material": "amorphous Hf₅₁Sr₃₃La₁₆ oxide", "family": "amorphous high-κ oxides", "design": {"base": "Hf", "second": "Sr", "second_percent": 33, "third": "La", "third_percent": 16, "fourth": null, "fourth_percent": 0, "nitrogen": 0}, "nominal_atomic_percent": {"Hf": 19.69, "La": 6.18, "O": 61.39, "Sr": 12.74}, "method": "One cell of this glass, which learned potentials quenched from the melt and DFT then relaxed. One cell's values scatter about the glass's. Springs kept the hot anions from pairing. So fast a quench leaves more disorder than a real glass has, and the composition may really crystallise or unmix. VASP then calculated the cells in r²SCAN+rVV10 at one k-point, without spin. A cell counts as relaxed if no force is over 0.15 eV/Å. A learned potential proposes how the ions follow a strain or a field, and directions in which it slides are pinned. That can leave one cell's modulus a fifth too high. The moduli are Voigt's averages, an upper bound. Neighbours are counted within 1.32 times the cation's usual distance to its three nearest anions, and their means are over the cations. The mean bond length averages each kind of bond's median. The formation energy is from the elements' crystals and molecules, whose runs had their own cutoff and k-meshes, with no correction. The electrons' responses are plain r²SCAN's. The spectrum is of independent electrons on a finer mesh, with the empty bands raised by HSE06's shift. Tauc's line is fitted where α is 30,000 to 200,000 per cm, and no gap is given where it ends well below the cells' lowest transitions. The index is at 633 nm, from ε∞ in a finite field, with that spectrum's dispersion.", "check_against_measurements": {"summary": "Against measurements on dense films and bulk glasses of oxides and oxynitrides, this method's mean error, and its root-mean-square error in a change, were: density 1% low and 5% (45 cases); Young's modulus 18% low and 21% (29 cases); index 1% high and 3% (34 cases); dielectric constant κ 3% low and 37% (76 cases); Tauc gap 13% low and 23% (31 cases, and 1 with no value). Over amorphous materials of all sorts, they were 1% high and 2% for 50 bond lengths, and 1% high and 13% for 53 coordination numbers. No formation energy or thermal conductivity was compared.", "properties": {"density": {"bar": "met", "least_change_taken_as_resolved": "12%"}, "Young's modulus": {"bar": "missed, with an error in a change of 21% (23% among films), against a bar of 11% and 64% for predicting no change", "least_change_taken_as_resolved": "26%"}, "refractive index": {"bar": "missed, with an error in a change of 4.1% among films, against a bar of 3.5% and 19% for predicting no change", "least_change_taken_as_resolved": "7%"}, "dielectric constant κ": {"bar": "missed, with an error in a change of 37% (45% among films), against a bar of 15% and 90% for predicting no change", "least_change_taken_as_resolved": "57%"}, "Tauc gap": {"bar": "missed, with an error in a change of 23%, against a bar of 9% and 39% for predicting no change", "least_change_taken_as_resolved": "26%"}, "mean bond length": {"bar": "missed, with an error in a change of 2.7% among films, against a bar of 2% and 22% for predicting no change", "least_change_taken_as_resolved": "4%"}, "mean coordination number": {"bar": "missed, with an error in a change of 13% (15% among films), against a bar of 10% and 69% for predicting no change", "least_change_taken_as_resolved": "17%"}}}, "atoms_in_the_cell": {"Hf": 19, "La": 6, "O": 59, "Sr": 12}, "density_g_per_cm3": 7.274, "youngs_modulus_gpa": 85.209, "mean_coordination": 6.378, "mean_bond_length_angstrom": 2.327, "formation_energy_ev_per_atom": -3.609, "bulk_modulus_gpa": 81.818, "shear_modulus_gpa": 32.12, "failures": [], "structure_from_the_learned_potential": {"cubic_cell_side_angstrom": 11.283, "positions_angstrom": {"Hf": [[11.255, 6.326, 4.683], [2.969, 6.824, 3.246], [5.734, 0.919, 0.006], [1.883, 1.362, 1.047], [7.01, 0.409, 3.001], [4.702, 3.812, 1.018], [6.063, 1.146, 6.872], [1.303, 11.013, 8.987], [8.389, 6.357, 6.037], [7.259, 6.925, 8.698], [1.761, 5.241, 11.024], [1.605, 9.881, 3.551], [4.167, 6.209, 9.211], [2.299, 7.896, 6.421], [11.036, 2.814, 9.913], [9.59, 1.255, 7.665], [1.012, 4.127, 2.664], [10.897, 0.992, 3.835], [6.792, 5.349, 2.793]], "La": [[7.555, 3.475, 9.315], [1.02, 8.585, 0.059], [3.486, 2.708, 8.991], [10.561, 5.815, 8.503], [9.04, 10.035, 10.275], [4.472, 9.796, 9.011]], "O": [[1.598, 9.696, 7.145], [3.837, 1.843, 0.051], [9.119, 7.548, 7.662], [6.631, 7.212, 6.711], [5.089, 4.051, 3.048], [3.115, 0.505, 8.449], [1.16, 1.306, 10.437], [8.886, 10.732, 7.843], [3.662, 6.925, 5.218], [3.602, 7.71, 7.884], [5.333, 10.6, 6.824], [7.795, 6.982, 2.288], [0.039, 1.285, 1.844], [2.215, 8.372, 2.195], [5.432, 10.195, 11.124], [3.32, 9.692, 4.556], [11.103, 9.719, 9.447], [6.796, 9.808, 3.278], [5.22, 0.85, 2.145], [2.617, 2.828, 2.249], [4.492, 2.309, 6.535], [0.738, 6.738, 6.782], [2.231, 10.881, 1.841], [0.573, 3.707, 0.622], [4.785, 7.379, 2.781], [1.233, 4.121, 9.323], [0.153, 6.414, 10.664], [6.047, 5.28, 9.099], [3.569, 4.839, 7.905], [1.727, 5.121, 4.353], [11.158, 3.067, 3.919], [1.609, 0.648, 4.313], [2.486, 9.929, 10.226], [5.586, 7.756, 9.531], [10.068, 5.077, 5.784], [7.782, 2.199, 7.223], [6.429, 1.258, 4.806], [3.692, 4.493, 10.633], [11.015, 5.796, 2.764], [8.233, 7.498, 10.341], [10.227, 3.361, 8.123], [8.257, 5.252, 7.86], [7.15, 5.247, 4.854], [9.528, 1.355, 9.839], [1.251, 7.946, 4.493], [9.486, 4.034, 10.571], [0.408, 1.229, 7.911], [10.128, 9.117, 0.757], [5.847, 1.32, 9.149], [9.588, 7.56, 4.901], [7.535, 0.413, 0.911], [8.202, 4.092, 2.445], [6.32, 2.896, 0.212], [5.849, 5.417, 0.932], [2.451, 5.475, 1.73], [8.888, 1.077, 3.275], [10.173, 1.41, 5.735], [10.927, 10.2, 3.982], [2.778, 6.928, 10.489]], "Sr": [[6.267, 7.742, 0.598], [10.395, 9.306, 6.616], [9.089, 2.279, 1.127], [0.561, 3.295, 6.284], [9.113, 8.92, 2.901], [9.479, 5.975, 0.831], [2.967, 0.138, 6.169], [4.35, 9.764, 1.987], [4.151, 2.079, 3.933], [8.546, 3.12, 4.79], [5.523, 8.688, 5.114], [4.976, 5.074, 6.046]]}}, "structure_relaxed_by_dft": {"cubic_cell_side_angstrom": 11.24, "positions_angstrom": {"Hf": [[11.229, 6.217, 4.625], [2.97, 6.697, 3.215], [5.728, 0.933, 11.239], [1.97, 1.319, 1.015], [7.006, 0.438, 2.985], [4.589, 3.829, 1.038], [6.104, 1.101, 6.876], [1.275, 10.978, 8.935], [8.39, 6.338, 5.99], [7.195, 6.908, 8.615], [1.739, 5.235, 10.973], [1.592, 9.772, 3.547], [4.09, 6.203, 9.112], [2.293, 7.892, 6.317], [11.018, 2.809, 9.856], [9.524, 1.296, 7.675], [0.97, 3.918, 2.634], [10.93, 1.003, 3.919], [6.758, 5.311, 2.786]], "La": [[7.549, 3.497, 9.299], [1.005, 8.582, 0.067], [3.577, 2.721, 8.904], [10.488, 5.861, 8.503], [8.953, 10.025, 10.239], [4.437, 9.761, 8.979]], "O": [[1.542, 9.698, 7.115], [3.795, 1.787, 0.001], [9.041, 7.574, 7.59], [6.589, 7.171, 6.643], [5.023, 4.113, 3.081], [3.069, 0.536, 8.403], [1.029, 1.217, 10.493], [8.71, 10.745, 7.833], [3.634, 6.818, 5.189], [3.587, 7.729, 7.801], [5.322, 10.525, 6.791], [7.777, 6.945, 2.287], [0.234, 1.707, 2.032], [2.232, 8.281, 2.174], [5.436, 10.15, 11.078], [3.217, 9.49, 4.693], [11.018, 9.69, 9.37], [6.737, 9.797, 3.251], [5.197, 0.869, 2.14], [2.74, 2.83, 2.171], [4.537, 2.285, 6.552], [0.764, 6.665, 6.714], [2.141, 10.774, 1.803], [0.567, 3.715, 0.543], [4.787, 7.343, 2.787], [1.201, 4.149, 9.237], [0.142, 6.439, 10.64], [5.934, 5.231, 8.915], [3.439, 4.826, 7.802], [1.753, 5.033, 4.276], [11.177, 3.062, 4.172], [1.692, 0.586, 4.264], [2.46, 9.945, 10.201], [5.534, 7.703, 9.498], [10.022, 5.06, 5.794], [7.763, 2.248, 7.18], [6.452, 1.256, 4.794], [3.659, 4.49, 10.556], [10.964, 5.601, 2.729], [8.203, 7.429, 10.268], [10.12, 3.385, 8.086], [8.216, 5.263, 7.833], [7.155, 5.206, 4.827], [9.429, 1.387, 9.826], [1.221, 7.837, 4.406], [9.452, 4.055, 10.524], [0.383, 1.36, 8.028], [10.071, 9.148, 0.775], [5.846, 1.265, 9.095], [9.585, 7.509, 4.838], [7.525, 0.442, 0.897], [8.146, 4.008, 2.443], [6.223, 2.915, 0.172], [5.788, 5.401, 0.937], [2.464, 5.366, 1.688], [8.942, 1.022, 3.248], [10.163, 1.217, 5.78], [10.907, 10.147, 3.961], [2.747, 6.938, 10.422]], "Sr": [[6.254, 7.694, 0.585], [10.294, 9.346, 6.568], [9.116, 2.272, 1.121], [0.723, 3.465, 6.451], [9.048, 8.916, 2.905], [9.452, 5.95, 0.83], [3.011, 0.114, 6.138], [4.33, 9.706, 1.957], [4.163, 2.129, 3.968], [8.587, 3.111, 4.809], [5.491, 8.603, 5.071], [5.006, 5.039, 6.047]]}}, "run_times": ["melt and quench on the learned potential PET-MAD-S 1.6 (with VASP's single points, to correct its pressure), 6 runs (96 to 101 atoms): 7,410 to 14,686 s each on 4 vCPUs (AMD EPYC).", "r²SCAN+rVV10 relaxation in VASP, 6 runs (96 to 101 atoms): 709 to 7,713 s each on 16 vCPUs (AMD EPYC).", "r²SCAN response to a field in VASP, 4 runs (96 to 101 atoms): 2,326 to 5,450 s each on 16 vCPUs (AMD EPYC).", "r²SCAN+rVV10 force constants in VASP, 4 runs (96 to 101 atoms): 725 to 1,632 s each on 16 vCPUs (AMD EPYC).", "r²SCAN+rVV10 elastic constants in VASP, 5 runs (96 to 101 atoms): 1,540 to 2,509 s each on 16 vCPUs (AMD EPYC, Intel Xeon).", "HSE06 levels in VASP, 4 runs (96 to 101 atoms): 330 to 546 s each on 16 vCPUs (AMD EPYC, Intel Xeon).", "r²SCAN optical spectrum in VASP, 4 runs (96 to 101 atoms): 794 to 1,501 s each on 16 vCPUs (AMD EPYC, Intel Xeon).", "r²SCAN+rVV10 elastic constants in VASP, with no result: 2,000 s on 16 vCPUs (AMD EPYC)."]}